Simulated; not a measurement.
{"formula": "K3SbS3", "space_group": "P2_13", "property": "lattice thermal conductivity", "of": {"temperature_K": 300}, "method": {"name": "the phonons' Boltzmann equation with three-phonon, four-phonon and isotope scattering, and wave-like tunnelling between branches, on forces from r²SCAN+rVV10", "program": "The DFT code, phono3py 4.13 and FourPhonon 1.3, with our own scripts for the force constants", "known_error": "In our test of r²SCAN near 300 K on 7 crystals with such strongly damped phonons, it was typically a factor of 1.4 from the measured value, and mostly too low."}, "notes": ["The crystal is taken as perfectly ordered, and any mixing of its elements on one kind of site, as in a solid solution, would usually lower the conductivity, and greatly if their masses differ widely.", "The conductivity is a mean over directions, for the perfect lattice as it is at 0 K, whether or not that survives to this temperature.", "The force constants were fitted to the forces in 50 randomly displaced supercells, with Born charges found by perturbation theory with r²SCAN.", "The strongest bonds set the cubic forces' share, which says little of a loosely held atom.", "The carriers' medians are weighted by the heat that each mode carries, and that of the free path needn't be the product of the other two. These medians follow whichever modes still carry the heat, so more scattering can raise them.", "Branches are counted from the lowest at each wavevector.", "The phonons' mesh has 125 wavevectors, and a listed mode's share of the heat is that of all its equivalent wavevectors together. The modes nearest Γ also stand for the longer waves that the mesh misses, so their shares, and those of the lowest frequencies, depend on the mesh.", "Tunnelling between branches is in the conductivity, and is left out of the shares of the heat and of the medians.", "An element's sites are numbered in the order in which the structure lists them.", "Wavevectors q are in the reciprocal axes of the conventional cell.", "The values leave out spin–orbit coupling.", "The remaining notes are on the crystal's structure and ground state.", "The gap in r²SCAN+rVV10 is typically 20 to 30% too narrow, by our tests."], "caution": "Some of these results are doubtful; see the notes after them.", "values": {"conductivity_W_per_m_K": 0.51, "isotopically_pure_conductivity_W_per_m_K": 0.51, "conductivity_in_100_nm_grains_W_per_m_K": 0.44, "frequency_below_which_heat_is_carried_in_100_nm_grains_cm-1": {"50%": 29, "90%": 96}, "percent_of_heat_by_the_lowest_three_branches_in_100_nm_grains": 79, "lattice_thermal_diffusivity_mm2_per_s": 0.38, "isochoric_heat_capacity_MJ_per_m3_K": 1.33, "heat_carriers": {"median_free_path_nm": 15, "median_speed_km_per_s": 1.8, "median_lifetime_ps": 5.7, "percent_of_heat_capacity_that_carries_half_the_heat": 0.48}, "frequency_below_which_heat_is_carried_cm-1": {"50%": 26, "90%": 71}, "percent_of_heat_by_frequency_cm-1": {"0 to 20": 31, "20 to 40": 52, "40 to 60": 5, "60 to 80": 2, "80 to 100": 1, "100 to 120": 2, "120 to 140": 2, "over 140": 4}, "percent_of_heat_by_branch": {"1": 35, "2": 24, "3": 23, "4": 3, "5": 2, "6": 0, "7 to 84": 13}, "modes_that_carry_the_most_heat": [{"branch": 1, "at": "q = (1/5, 0, 0)", "equivalent_wavevectors": 6, "frequency_cm-1": 13, "speed_km_per_s": 1.9, "lifetime_ps": 28, "percent_of_heat": 12.5}, {"branch": 2, "at": "q = (1/5, 0, 0)", "equivalent_wavevectors": 6, "frequency_cm-1": 14, "speed_km_per_s": 1.9, "lifetime_ps": 21, "percent_of_heat": 9.5}, {"branch": 3, "at": "q = (1/5, 1/5, 0)", "equivalent_wavevectors": 12, "frequency_cm-1": 34, "speed_km_per_s": 2.8, "lifetime_ps": 5.6, "percent_of_heat": 9.5}, {"branch": 1, "at": "q = (1/5, 1/5, 0)", "equivalent_wavevectors": 12, "frequency_cm-1": 19, "speed_km_per_s": 1.8, "lifetime_ps": 14, "percent_of_heat": 9.4}, {"branch": 3, "at": "q = (1/5, 0, 0)", "equivalent_wavevectors": 6, "frequency_cm-1": 25, "speed_km_per_s": 3.2, "lifetime_ps": 6.6, "percent_of_heat": 8.6}, {"branch": 2, "at": "q = (1/5, 1/5, 0)", "equivalent_wavevectors": 12, "frequency_cm-1": 20, "speed_km_per_s": 1.9, "lifetime_ps": 5.8, "percent_of_heat": 4.6}, {"branch": 3, "at": "q = (1/5, 1/5, 1/5)", "equivalent_wavevectors": 8, "frequency_cm-1": 39, "speed_km_per_s": 2.3, "lifetime_ps": 4.2, "percent_of_heat": 2.8}, {"branch": 1, "at": "q = (2/5, 1/5, 1/5)", "equivalent_wavevectors": 24, "frequency_cm-1": 32, "speed_km_per_s": 1.5, "lifetime_ps": 3.9, "percent_of_heat": 2.7}], "heat_capacity_weighted_anharmonic_linewidth_percent_of_frequency": 4.8, "cubic_forces_at_classical_thermal_displacements_percent_of_harmonic": 24, "four_phonon_percent_of_heat_carrying_phonons_scattering": 11, "tunnelling_percent_of_conductivity": 30}, "structure": {"cell": {"a": 9.386}, "sites": [["K", "4a", 0.0611, 0.0611, 0.0611], ["K", "4a", 0.5669, 0.5669, 0.5669], ["K", "4a", 0.8226, 0.8226, 0.8226], ["Sb", "4a", 0.2805, 0.2805, 0.2805], ["S", "12b", 0.0321, 0.2537, 0.3511]], "relaxed_in": "r²SCAN+rVV10", "starting_structure": "a calculated one from the Materials Project"}, "ground_state": {"method": "r²SCAN+rVV10", "program": "dft", "energy_above_hull_meV_per_atom": 0, "magnetic_order": "none"}, "notes_on_the_results": {"notes": ["The conductivity would be 10% higher without four-phonon scattering, and unchanged in the relaxation-time approximation.", "Our own correction for the longest sound waves, which phono3py's mesh samples poorly, gives 16% of the conductivity.", "The grains' walls are taken to scatter every phonon. The conductivity in grains includes 0.15 W/(m K) of tunnelling, which was calculated again with the walls' scattering added to the modes' widths.", "Tunnelling isn't calculated again for the mean values without four-phonon scattering and with one isotope of each element, but is held at 0.15 W/(m K).", "By the fitted force constants, the lowest optical mode at Γ is 46 cm⁻¹, with 59% of its kinetic energy on Sb, 24% on S and 17% on K; and the lowest mode of the waves that double the cell, at X, is 32 cm⁻¹, moving the atoms mostly across the wavevector, with 43% of its kinetic energy on Sb, 29% on K (11% on K2) and 28% on S. Under 40 cm⁻¹ the fit can be off by tens of cm⁻¹, and can hide a weak instability. A mode can be low because its atoms are heavy, so these shares needn't show which atom is held most loosely.", "At 300 K its phonons are strongly damped. Heat then also shifts their frequencies, which is left out, and can change the value by a third or more.", "A separate calculation of its harmonic spectrum, by frozen waves, found no imaginary mode at its own wavevectors."]}, "run_times": {"this_property": ["Drawing of randomly displaced supercells: 2 s on 4 vCPUs (AMD EPYC).", "r²SCAN+rVV10 single point, 54 runs: from 12 s (84 atoms, 4 k-points) to 81 s (140 atoms, 2×2×2 k-mesh) on 16 vCPUs (AMD EPYC), summing to 26 min.", "r²SCAN DFPT permittivity and Born charges with their ground state (28 atoms, 3×3×3 k-mesh, further k-points of its own for the field's response): 23 s on 16 vCPUs (AMD EPYC).", "phono3py and FourPhonon, phonon Boltzmann transport with three-phonon scattering and randomly sampled four-phonon processes, after a fit of force constants to given forces (28 atoms, 125 three-phonon q-points): 1.9 min on 16 vCPUs (AMD EPYC).", "Together these used 7.6 vCPU-hours."]}}